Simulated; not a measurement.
{"material": "VPd₂ on α-Ga₂O₃(11-20)", "family": "contacts to zinc oxide and gallium oxide", "design": {"semiconductor": "alpha-Ga2O3", "face": "(11-20)", "contact": "VPd2"}, "name": "VPd₂ on α-Ga₂O₃(11-20)", "semiconductor": "alpha-Ga2O3", "semiconductor_face": "(11-20)", "contact": "VPd2", "contact_structure": "relaxed from COD 1523676", "contact_space_group": "Immm", "spin": "none, so any magnetic order is left out", "terminating_element": null, "segregated_element": null, "method": "Periodic cells of alternating semiconductor and contact, each with two interfaces and its own orientation of the contact, which takes the strain. The learned potential PET-MAD chose each cell's endings and arrangement. Our DFT code then relaxed all but the semiconductor's middle in r²SCAN (PAW, 480 eV). A barrier joins r²SCAN's Fermi level to the bulk's HSE06 band edges through the electrostatic potential in that middle, with spin–orbit coupling in the valence edge. It and the interface energy are means of the cell's two interfaces. The interface energy is against the bulk semiconductor and the strained contact, whose strain energy is the learned potential's, at the chemical potentials given, which are in the middle of any range that is left free, and against the pure element for any added atoms. That with no reservoir has each cell at the potentials that favour it least, of those that the two crystals allow. A relaxation has settled once its forces are under 0.12 eV/Å and the next step promises under 0.03 eV, or once they are under 0.35 eV/Å and two steps have gained under 0.03 eV.", "check_against_measurements": {"summary": "This method failed its comparison with measurements on such contacts. Against published electron barriers of 28 contacts on ZnO and β-Ga₂O₃, it was 0.57 eV off (root mean square), and 0.28 eV too low on average. The difference between two contacts was 0.75 eV off, which is worse than the 0.25 eV of predicting none, as it makes barriers vary with the metal far more than measured ones do. Compounds and interface energies are unchecked. That comparison came before the search was made to favour stoichiometric faces, and a rerun of most of its cases was still worse than predicting none. The calculated gaps of ZnO and β-Ga₂O₃ are only 2.50 and 4.19 eV, against a measured 3.35 (as quoted in Allen's thesis, University of Canterbury, 2008) and 4.88 (as quoted by Mock et al., Physical Review B 96, 245205, 2017), so hole barriers are probably too low. So these values are this method's, and aren't known to be a real contact's.", "properties": {}}, "notes": ["with one cell, the barrier is that of the arrangement found, and another search could give a different one", "every interface is clean and at 0 K; the search lets the outer 3 to 4 Å of each crystal mix, which for a reactive metal can take up most or all of the contact, as that may be only 11 Å thick", "the search is short and can miss the lowest arrangement, and the barriers have no image lowering or band bending", "the k-mesh is shifted to leave out the zone's centre, so states at a band's very edge aren't sampled; a negative barrier means that the Fermi level lies in the band, and its size is rough", "VASP supplied the band edges' small steps from the k-mesh to the true extrema, and the spin–orbit shift", "in choosing the cells, any more or less O than a stoichiometric face has was priced at whichever end of the semiconductor's range of chemical potentials favours it least"], "electron_barrier_eV": 0.81, "hole_barrier_eV": 3.82, "hse06_band_gap_eV": 4.62, "interface_energy_J_per_m2": 1.3, "interface_energy_with_no_reservoir_J_per_m2": 1.43, "values_are": "means over the cells", "cells_without_a_result": 0, "barrier_standard_error_eV": 0.27, "barrier_standard_error_is": "from the 0.27 eV by which such a contact's cells usually scatter", "chemical_potentials_against_the_elements_eV": {"Ga": -2.59, "O": -1.72, "V": -0.42, "Pd": -0.21}, "cells": [{"contact_face": "(013)", "contact_strains_percent": [6.5, -4.7], "area_angstrom2": 38.7, "formula": "Ga36O54Pd23V13", "electron_barrier_eV": 0.81, "hole_barrier_eV": 3.82, "interface_energy_J_per_m2": 1.3, "k_mesh": [6, 4, 1], "largest_force_eV_per_angstrom": 0.087, "relaxation_settled": true, "thickest_mixed_layer_angstrom": 0.0, "contact_atoms": 36, "contact_atoms_over_3.6_angstrom_from_the_semiconductors": 21, "structure_from_the_learned_potential": {"lattice_angstrom": [[5.325, 0.0, 0.0], [0.659, 7.264, 0.0], [-0.587, -2.866, 36.256]], "species": ["Pd", "V", "V", "Pd", "Pd", "Pd", "Pd", "V", "V", "Pd", "V", "Pd", "O", "O", "O", "Ga", "Ga", "Ga", "Ga", "O", "O", "O", "O", "O", "O", "Ga", "Ga", "Ga", "Ga", "O", "O", "O", "O", "O", "O", "Ga", "Ga", "Ga", "Ga", "O", "O", "O", "O", "O", "O", "Ga", "Ga", "Ga", "Ga", "O", "O", "O", "O", "O", "O", "Ga", "Ga", "Ga", "Ga", "O", "O", "O", "O", "O", "O", "Ga", "Ga", "Ga", "Ga", "O", "O", "O", "O", "O", "O", "Ga", "Ga", "Ga", "Ga", "O", "O", "O", "O", "O", "O", "Ga", "Ga", "Ga", "Ga", "O", "O", "O", "O", "O", "O", "Ga", "Ga", "Ga", "Ga", "O", "O", "O", "Pd", "Pd", "V", "V", "Pd", "Pd", "Pd", "Pd", "Pd", "Pd", "V", "V", "Pd", "Pd", "V", "V", "Pd", "Pd", "Pd", "Pd", "V", "V", "Pd", "Pd"], "cartesian_positions_angstrom": [[1.887, 0.017, -13.524], [3.957, 4.947, -13.498], [1.495, 4.867, -13.421], [0.251, 2.513, -13.436], [4.509, 0.007, -13.42], [2.904, 2.582, -13.432], [5.114, 4.225, -11.411], [1.67, 1.537, -11.461], [4.132, 1.68, -11.386], [1.254, 6.525, -11.257], [2.544, 4.166, -11.069], [3.941, 6.55, -10.567], [0.289, 1.977, -10.216], [2.78, 2.429, -10.162], [1.444, 4.34, -9.468], [2.003, 6.26, -8.866], [4.616, 4.716, -8.785], [4.354, 0.818, -8.728], [1.293, 2.618, -8.642], [4.738, 2.921, -8.033], [0.912, 0.723, -8.016], [3.178, 5.421, -7.668], [5.807, 5.497, -7.363], [3.547, 0.704, -7.013], [2.115, 2.915, -6.983], [1.936, 4.715, -6.257], [4.027, 2.595, -6.25], [4.37, 6.187, -6.226], [1.645, 1.043, -6.197], [3.887, 4.345, -5.486], [2.43, 6.546, -5.491], [5.485, 1.814, -5.283], [2.828, 1.81, -4.742], [1.202, 4.345, -4.533], [5.114, 6.554, -4.519], [1.357, 2.582, -3.738], [4.298, 1.05, -3.738], [4.627, 4.682, -3.738], [1.687, 6.214, -3.738], [0.873, 0.713, -2.982], [4.781, 2.919, -2.982], [3.157, 5.448, -2.76], [5.819, 5.448, -2.225], [3.536, 0.713, -2.003], [2.119, 2.919, -2.003], [4.349, 6.214, -1.246], [1.965, 4.682, -1.246], [1.635, 1.05, -1.246], [4.019, 2.582, -1.246], [3.865, 4.345, -0.489], [2.449, 6.551, -0.489], [5.49, 1.816, -0.267], [2.827, 1.816, 0.267], [1.203, 4.345, 0.489], [5.111, 6.551, 0.489], [1.357, 2.582, 1.246], [4.298, 1.05, 1.246], [4.627, 4.682, 1.246], [1.687, 6.214, 1.246], [0.873, 0.713, 2.003], [4.781, 2.919, 2.003], [3.157, 5.448, 2.225], [0.494, 5.448, 2.76], [3.536, 0.713, 2.982], [2.119, 2.919, 2.982], [4.349, 6.214, 3.738], [1.965, 4.682, 3.738], [1.635, 1.05, 3.738], [4.019, 2.582, 3.738], [3.862, 4.342, 4.5], [2.454, 6.552, 4.508], [5.488, 1.818, 4.731], [2.824, 1.818, 5.265], [1.208, 4.356, 5.501], [5.108, 6.534, 5.502], [4.296, 1.05, 6.223], [1.358, 2.586, 6.234], [4.624, 4.668, 6.222], [1.699, 6.205, 6.231], [0.862, 0.704, 6.983], [4.785, 2.93, 7.006], [3.173, 5.42, 7.239], [0.505, 5.44, 7.824], [3.545, 0.738, 7.971], [2.1, 2.912, 8.004], [1.533, 1.073, 8.713], [3.97, 2.533, 8.713], [4.376, 6.227, 8.724], [1.99, 4.72, 8.757], [2.566, 6.615, 9.458], [3.788, 4.237, 9.607], [5.369, 1.806, 9.696], [2.541, 1.765, 10.414], [5.054, 6.543, 10.524], [1.35, 4.219, 10.567], [2.841, 0.09, 11.158], [0.896, 2.469, 11.187], [3.238, 4.185, 11.42], [0.726, 5.613, 11.779], [2.608, 5.935, 11.983], [0.848, 1.029, 12.47], [3.489, 0.753, 12.848], [0.828, 3.702, 13.635], [3.526, 3.589, 13.775], [4.959, 1.39, 13.906], [2.086, 1.445, 13.93], [4.864, 6.064, 14.083], [2.204, 6.014, 14.25], [3.558, 0.538, 16.029], [0.899, 0.584, 16.082], [2.123, 3.035, 16.124], [4.796, 3.006, 16.148], [0.67, 5.352, 16.272], [3.384, 5.321, 16.324], [2.964, 6.956, 18.316], [5.618, 6.949, 18.318], [0.809, 2.059, 18.34], [3.459, 2.08, 18.319], [1.958, 4.455, 18.419], [4.629, 4.436, 18.438], [2.126, 2.896, 20.54], [4.794, 2.9, 20.588], [0.572, 5.313, 20.615], [3.263, 5.318, 20.599], [0.981, 0.447, 20.56], [3.642, 0.465, 20.569]]}, "structure_relaxed_in_r2scan": {"lattice_angstrom": [[5.325, 0.0, 0.0], [0.659, 7.264, 0.0], [-0.599, -2.994, 36.341]], "species": ["Pd", "V", "V", "Pd", "Pd", "Pd", "Pd", "V", "V", "Pd", "V", "Pd", "O", "O", "O", "Ga", "Ga", "Ga", "Ga", "O", "O", "O", "O", "O", "O", "Ga", "Ga", "Ga", "Ga", "O", "O", "O", "O", "O", "O", "Ga", "Ga", "Ga", "Ga", "O", "O", "O", "O", "O", "O", "Ga", "Ga", "Ga", "Ga", "O", "O", "O", "O", "O", "O", "Ga", "Ga", "Ga", "Ga", "O", "O", "O", "O", "O", "O", "Ga", "Ga", "Ga", "Ga", "O", "O", "O", "O", "O", "O", "Ga", "Ga", "Ga", "Ga", "O", "O", "O", "O", "O", "O", "Ga", "Ga", "Ga", "Ga", "O", "O", "O", "O", "O", "O", "Ga", "Ga", "Ga", "Ga", "O", "O", "O", "Pd", "Pd", "V", "V", "Pd", "Pd", "Pd", "Pd", "Pd", "Pd", "V", "V", "Pd", "Pd", "V", "V", "Pd", "Pd", "Pd", "Pd", "V", "V", "Pd", "Pd"], "cartesian_positions_angstrom": [[1.602, 0.202, -13.716], [4.084, 5.031, -13.47], [1.688, 4.944, -13.337], [0.28, 2.66, -13.443], [4.238, 0.201, -13.303], [2.952, 2.661, -13.468], [5.177, 4.347, -11.355], [1.821, 1.58, -11.509], [4.22, 1.838, -11.314], [1.312, 6.648, -11.337], [2.578, 4.279, -11.053], [3.997, 6.64, -10.562], [0.446, 1.9, -10.224], [2.833, 2.549, -10.165], [1.398, 4.381, -9.464], [2.128, 6.313, -8.961], [4.681, 4.743, -8.757], [4.368, 0.777, -8.703], [1.32, 2.623, -8.66], [4.772, 2.918, -8.027], [0.94, 0.694, -8.002], [3.169, 5.426, -7.664], [5.772, 5.48, -7.274], [3.56, 0.707, -6.964], [2.126, 2.912, -6.982], [1.919, 4.72, -6.272], [4.034, 2.597, -6.262], [4.349, 6.179, -6.202], [1.651, 1.042, -6.204], [3.868, 4.332, -5.461], [2.434, 6.55, -5.468], [5.491, 1.817, -5.268], [2.826, 1.811, -4.719], [1.2, 4.348, -4.517], [5.11, 6.55, -4.487], [1.357, 2.582, -3.738], [4.298, 1.05, -3.738], [4.627, 4.682, -3.738], [1.687, 6.214, -3.738], [0.873, 0.713, -2.982], [4.781, 2.919, -2.982], [3.157, 5.448, -2.76], [5.819, 5.448, -2.225], [3.536, 0.713, -2.003], [2.119, 2.919, -2.003], [4.349, 6.214, -1.246], [1.965, 4.682, -1.246], [1.635, 1.05, -1.246], [4.019, 2.582, -1.246], [3.865, 4.345, -0.489], [2.449, 6.551, -0.489], [5.49, 1.816, -0.267], [2.827, 1.816, 0.267], [1.203, 4.345, 0.489], [5.111, 6.551, 0.489], [1.357, 2.582, 1.246], [4.298, 1.05, 1.246], [4.627, 4.682, 1.246], [1.687, 6.214, 1.246], [0.873, 0.713, 2.003], [4.781, 2.919, 2.003], [3.157, 5.448, 2.225], [0.494, 5.448, 2.76], [3.536, 0.713, 2.982], [2.119, 2.919, 2.982], [4.349, 6.214, 3.738], [1.965, 4.682, 3.738], [1.635, 1.05, 3.738], [4.019, 2.582, 3.738], [3.86, 4.341, 4.487], [2.452, 6.546, 4.492], [5.485, 1.816, 4.714], [2.818, 1.818, 5.256], [1.197, 4.349, 5.485], [5.114, 6.529, 5.484], [4.294, 1.04, 6.22], [1.353, 2.59, 6.245], [4.617, 4.666, 6.224], [1.702, 6.182, 6.226], [0.862, 0.691, 6.942], [4.776, 2.918, 6.987], [3.167, 5.404, 7.198], [0.5, 5.426, 7.827], [3.54, 0.712, 7.952], [2.094, 2.924, 8.003], [1.568, 0.986, 8.661], [3.947, 2.537, 8.706], [4.379, 6.192, 8.769], [2.001, 4.746, 8.791], [2.565, 6.554, 9.406], [3.791, 4.256, 9.598], [5.391, 1.773, 9.606], [2.598, 1.723, 10.296], [5.094, 6.535, 10.568], [1.386, 4.252, 10.699], [3.018, 0.217, 11.263], [0.997, 2.482, 10.982], [3.36, 4.364, 11.522], [0.772, 5.664, 11.923], [2.617, 6.159, 11.98], [0.889, 1.661, 12.611], [3.536, 1.036, 12.877], [0.903, 3.888, 14.029], [3.589, 3.756, 13.916], [4.988, 1.496, 14.084], [2.147, 1.565, 14.103], [4.931, 6.249, 14.075], [2.279, 6.214, 14.305], [3.544, 0.516, 16.158], [0.894, 0.588, 16.254], [2.201, 2.978, 16.277], [4.852, 2.963, 16.262], [0.642, 5.346, 16.276], [3.398, 5.308, 16.413], [2.986, 6.905, 18.449], [5.625, 6.873, 18.419], [0.799, 2.027, 18.496], [3.529, 2.017, 18.416], [1.819, 4.465, 18.504], [4.493, 4.387, 18.542], [2.368, 2.912, 20.592], [5.042, 3.002, 20.818], [0.388, 5.477, 20.65], [3.265, 5.408, 20.641], [1.025, 0.519, 20.658], [3.701, 0.571, 20.648]]}}], "notes_on_the_results": {"notes": ["the search could add or remove atoms at the chemical potentials given, as if from a reservoir, and the interface energy includes what that gained; had the two crystals been their only source, with pure elements left over, the same cells would give 1.43 J/m², or less if those elements reacted in turn"]}, "run_times": ["structure search with the learned potential PET-MAD (126 atoms): 461 s on 16 vCPUs (Intel Xeon).", "r²SCAN relaxation in our DFT code (126 atoms): 660 s on 16 vCPUs (Intel Xeon).", "r²SCAN single point in our DFT code (126 atoms): 802 s on 16 vCPUs (Intel Xeon)."]}